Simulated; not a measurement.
{"formula": "LaSeCl", "space_group": "Pnma", "property": "effective masses", "method": {"name": "r²SCAN+rVV10 without spin–orbit coupling or phonons, as the bare bands' conductivity masses, averaged over each edge's carriers at 300 K", "program": "The DFT code and BoltzTraP2 26.3.1", "known_error": "In our tests against HSE06 with spin–orbit coupling, r²SCAN's mean masses were 8% off for the electrons of 12 semiconductors and 13% off for the holes of nine, which were mostly too light."}, "notes": ["A carrier's mass is the harmonic mean over directions.", "The distance to the next band is the least at one k-point, among the states within 0.1 eV of the edge.", "The remaining notes are on the crystal's structure and ground state.", "The gap in r²SCAN+rVV10 is typically 20 to 30% too narrow, by our tests."], "structure": {"cell": {"a": 7.606, "b": 4.347, "c": 9.101}, "sites": [["La", "4c", 0.2416, 0.25, 0.1312], ["Se", "4c", 0.0411, 0.25, 0.8282], ["Cl", "4c", 0.1345, 0.25, 0.44]], "relaxed_in": "r²SCAN+rVV10", "starting_structure": "a calculated one from the Materials Project"}, "values": {"electron_mass_mₑ": 0.66, "electron_masses_by_direction_mₑ": {"along b": 0.58, "along a": 0.64, "along c": 0.77}, "electron_density_of_states_mass_mₑ": 0.65, "effective_density_of_conduction_states_at_300_K_per_cm3": 1.3e+19, "conduction_bottom_at": "Γ", "distance_to_the_next_conduction_band_eV": 0.68, "hole_mass_mₑ": 0.94, "hole_masses_by_direction_mₑ": {"along c": 0.48, "along b": 1.4, "along a": 2.6}, "hole_density_of_states_mass_mₑ": 1.1, "effective_density_of_valence_states_at_300_K_per_cm3": 3e+19, "valence_top_at": "Γ", "distance_to_the_next_valence_band_eV": 0.13}, "ground_state": {"method": "r²SCAN+rVV10", "program": "dft", "energy_above_hull_meV_per_atom": 0, "magnetic_order": "none"}, "run_times": {"this_property": ["r²SCAN+rVV10 single point with band energies, 6 runs (12 atoms, 36 k-points): from 6 s (bands at 40 k-points) to 18 s (bands at 320 k-points) on 16 vCPUs (AMD EPYC), summing to 74 s.", "BoltzTraP2, band interpolation and Boltzmann transport (12 atoms, 5 bands, 360 irreducible k-points): 9 s on 4 vCPUs (AMD EPYC).", "Together these used 20 vCPU-minutes."]}}